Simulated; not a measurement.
{"material": "MoTeSe on PtTeSe", "family": "stacked monolayers of transition-metal dichalcogenides", "design": {"first": "PtTeSe", "second": "MoTeSe"}, "what": "The band offsets of one monolayer on another. The barrier for an electron is the second sheet's conduction edge less the first's, and for a hole the first's valence edge less the second's. Where a sheet's two faces are of different elements, the one named last faces the other sheet. A polar sheet's free structure may be given either way up. No sheet's stability was tested. Structures are Cartesian, in Å.", "method": "Each free sheet is relaxed in r²SCAN+rVV10 within its structure type, after a rough relaxation in PBEsol. Its band edges against the vacuum are HSE06's, with r²SCAN's shift by spin–orbit coupling. A slightly strained common cell, relaxed in r²SCAN+rVV10, adds the dipole that joining makes. It stands for a twisted or incommensurate stack, on which the spacing and binding depend. The sheets' mixing of states and screening of each other are left out, as are excitons, and an alloy is one ordered cell. All is in VASP, without spin polarisation.", "check_against_measurements": {"summary": "Five measured barriers for electrons, all between dichalcogenides of Mo, W or Pt, were missed by 0.07 eV on average, and the difference between two that share a sheet by 0.13 eV, against 0.29 for predicting no change. Three are differences of excitons' energies that neglect their binding, so are probably too small (Baranowski 2017, Catanzaro 2023, Zhao 2024), one is converted from a valence offset (Li 2021, with Goryca 2019's gaps), and the only one from tunnelling spectra was missed by 0.26 eV (Zhang 2025). No polar sheet, no sheet of Zr, Hf or Pd, and no gap or binding energy was checked.", "properties": {"barrier for electrons": {"bar": "missed, with only five measured junctions and four independent changes, where it asks for six of each (their error in a change was 0.13 eV, against 0.29 for predicting none)", "least_change_taken_as_resolved": "0.3 eV"}}, "failed": {"barrier for holes": "an error in a change of 1.12 eV, against a bar of 0.35 and 1.07 for predicting no change, mostly through three doubtful measurements among nine"}}, "caution": "Some of these results are doubtful; see the notes after them.", "first": {"name": "PtTeSe", "formula": "PtTeSe", "structure_type": "octahedra, like CdI₂", "edges_against_the_facing_vacuum_eV": {"r2SCAN": {"valence": -5.848, "conduction": -4.722}, "HSE06": {"valence": -5.997, "conduction": -4.565}, "HSE06_with_spin_orbit_shift": {"valence": -5.727, "conduction": -4.596}}, "edges_in_this_cell's_zone": ["Γ", "0.82 Å⁻¹ from Γ"], "gap_eV": 1.131, "least_direct_gap_eV": 1.656, "vacuum_rise_from_far_to_facing_side_eV": 0.883, "before_relaxing": {"symbols": ["Se", "Pt", "Te"], "cell": [[3.6608, 0.0, 0.0], [-1.8304, 3.170346, 0.0], [0.0, 0.0, 17.188142]], "positions": [[-0.0, 2.113564, 7.0], [0.0, 0.0, 8.444454], [1.8304, 1.056782, 10.188142]]}, "relaxed": {"symbols": ["Se", "Pt", "Te"], "cell": [[3.832608, 0.0, 0.0], [-1.916304, 3.319136, 0.0], [0.0, 0.0, 16.727501]], "positions": [[-0.0, 2.212757, 7.0], [-0.0, 0.0, 8.309944], [1.916304, 1.106379, 9.727501]]}}, "second": {"name": "MoTeSe", "formula": "MoTeSe", "structure_type": "trigonal prisms, like MoS₂", "edges_against_the_facing_vacuum_eV": {"r2SCAN": {"valence": -5.721, "conduction": -4.343}, "HSE06": {"valence": -5.924, "conduction": -4.208}, "HSE06_with_spin_orbit_shift": {"valence": -5.808, "conduction": -4.215}}, "edges_in_this_cell's_zone": ["K", "K"], "gap_eV": 1.592, "least_direct_gap_eV": 1.592, "vacuum_rise_from_far_to_facing_side_eV": 0.82, "before_relaxing": {"symbols": ["Se", "Mo", "Te"], "cell": [[3.3536, 0.0, 0.0], [-1.6768, 2.904303, 0.0], [0.0, 0.0, 17.613473]], "positions": [[-0.0, 1.936202, 7.0], [0.0, 0.0, 8.674731], [-0.0, 1.936202, 10.613473]]}, "relaxed": {"symbols": ["Se", "Mo", "Te"], "cell": [[3.423682, 0.0, 0.0], [-1.711841, 2.964995, 0.0], [0.0, 0.0, 17.458476]], "positions": [[-0.0, 1.976664, 7.0], [-0.0, 0.0, 8.606471], [-0.0, 1.976664, 10.458476]]}}, "alignment": "type I, with both carriers lowest in PtTeSe", "barriers_from_first_into_second_eV": {"electron": 0.289, "hole": 0.172}, "stack": {"principal_strains": [[0.0159, 0.0159], [-0.0151, -0.0151]], "spacing_A": 3.435, "rigid_binding_meV_per_A2": 16.36, "rise_of_second_sheet_by_the_dipole_eV": -0.091, "before_relaxing": {"symbols": ["Se", "Pt", "Te", "Se", "Pt", "Te", "Se", "Pt", "Te", "Se", "Mo", "Te", "Se", "Mo", "Te", "Se", "Mo", "Te", "Se", "Mo", "Te"], "cell": [[6.743628, 0.0, 0.0], [3.371814, 5.840153, 0.0], [0.0, 0.0, 23.461977]], "positions": [[2.247876, 0.0, 9.727501], [0.0, 0.0, 8.417557], [4.495753, 3.893436, 7.0], [5.61969, 1.946718, 9.727501], [3.371814, 1.946718, 8.417557], [4.495752, -0.0, 7.0], [2.247876, 3.893436, 9.727501], [6.743628, 3.893436, 8.417557], [1.123938, 1.946718, 7.0], [3.681815, 2.116717, 13.003501], [1.995907, 3.090077, 14.609972], [3.681815, 2.116717, 16.461977], [7.053629, 2.116717, 13.003501], [5.367721, 3.090077, 14.609972], [7.053629, 2.116717, 16.461977], [5.367722, 5.036794, 13.003501], [0.31, 0.17, 14.609972], [5.367722, 5.036794, 16.461977], [8.739536, 5.036794, 13.003501], [3.681814, 0.17, 14.609972], [8.739536, 5.036794, 16.461977]]}, "relaxed": {"symbols": ["Se", "Pt", "Te", "Se", "Pt", "Te", "Se", "Pt", "Te", "Se", "Mo", "Te", "Se", "Mo", "Te", "Se", "Mo", "Te", "Se", "Mo", "Te"], "cell": [[6.743628, 0.0, 0.0], [3.371814, 5.840153, 0.0], [0.0, 0.0, 23.603098]], "positions": [[2.251832, 0.008887, 9.66447], [-0.000275, 0.000244, 8.387944], [4.49734, 3.896208, 7.0], [5.613949, 1.946283, 9.671619], [3.371889, 1.947016, 8.378972], [4.496955, -0.002293, 7.000498], [8.993946, 3.885283, 9.669109], [6.744368, 3.892885, 8.386732], [7.865267, 1.946414, 7.001687], [3.679912, 2.116909, 13.097213], [1.996659, 3.091707, 14.728428], [3.681383, 2.11662, 16.602507], [7.058324, 2.117875, 13.101032], [5.367688, 3.08643, 14.729535], [7.054115, 2.116719, 16.602695], [5.36606, 5.029932, 13.110236], [0.310101, 0.17097, 14.729606], [5.367415, 5.036183, 16.603098], [8.738004, 5.042241, 13.104823], [3.68027, 0.170856, 14.729341], [8.739226, 5.037291, 16.602719]]}}, "notes_on_the_results": {"warnings": ["One barrier is too near zero for this method to settle the type of alignment."]}, "run_times": ["r²SCAN+rVV10 relaxation of a free sheet in VASP, on 8×8 k-points (3 atoms): 278 s on 16 vCPUs (AMD EPYC).", "r²SCAN and HSE06 bands of a free sheet in VASP, on 12×12 k-points (3 atoms): 87 s on 16 vCPUs (Intel Xeon).", "r²SCAN bands of a free sheet with spin–orbit coupling in VASP, on 24×24 k-points (3 atoms): 518 s on 16 vCPUs (AMD EPYC).", "r²SCAN+rVV10 relaxation of a free sheet in VASP, on 9×9 k-points (3 atoms): 276 s on 16 vCPUs (Intel Xeon).", "r²SCAN and HSE06 bands of a free sheet in VASP, on 18×18 k-points (3 atoms): 312 s on 16 vCPUs (Intel Xeon).", "r²SCAN bands of a free sheet with spin–orbit coupling in VASP, on 36×36 k-points (3 atoms): 416 s on 16 vCPUs (Intel Xeon).", "r²SCAN+rVV10 search for the stack's spacing in VASP, on 3×3 k-points (21 atoms): 1,671 s on 16 vCPUs (AMD EPYC).", "r²SCAN+rVV10 relaxation of the stack in VASP, on 3×3 k-points (21 atoms): 538 s on 16 vCPUs (Intel Xeon).", "r²SCAN+rVV10 energy and dipole of the stack in VASP, on 3×3 k-points (21 atoms): 257 s on 16 vCPUs (Intel Xeon).", "r²SCAN+rVV10 energy and dipole of the stack's lower sheet in VASP, on 3×3 k-points (9 atoms): 105 s on 16 vCPUs (Intel Xeon).", "r²SCAN+rVV10 energy and dipole of the stack's upper sheet in VASP, on 3×3 k-points (12 atoms): 167 s on 16 vCPUs (Intel Xeon)."]}